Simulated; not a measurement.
{"formula": "AgAu7", "space_group": "Fm-3m", "property": "relaxed structure and formation energy", "method": {"name": "r²SCAN", "program": "dft", "known_error": "On alloys and other crystals with few anions or none in our tests, it missed measured formation enthalpies by 0.05 eV per atom and volumes by 1.5% on average. Its competing phases and elements may have used one too. Put on one zero, their energies agreed within 0.13 meV per atom in nine of ten, but about one magnetic run in fifty ended in another state."}, "notes": ["A learned potential took the relaxation's first steps, and DFT finished it. No distortion of lower symmetry was looked for, except any that an order of spins or orbitals brings, so the crystal may be unstable against one.", "The values with spin–orbit coupling rest on a further run, with no atom moved. All the others leave it out.", "The hull is built from a list of measured and predicted phases of these elements, in the same method. Most of those were relaxed by a learned potential and then loosely by DFT, which in a few left the potential's cell as it was.", "In our tests the cohesive energies of 22 transition metals missed by 0.4 eV per atom on average, and a compound carries its elements' errors in proportion.", "The states at the Fermi level are averaged over about 0.1 eV.", "A label such as Au1 counts that element's sites, in the structure's order.", "The formation energy is relative to fcc Ag and fcc Au.", "Our list of phases has no other structure of this formula, so none was compared."], "structure": {"cell": {"a": 8.241}, "sites": [["Ag", "4a", 0, 0, 0], ["Au", "4b", 0.5, 0.5, 0.5], ["Au", "24d", 0, 0.25, 0.25]], "relaxed_in": "r²SCAN", "before_relaxation": {"source": "a calculated one from the Open Quantum Materials Database", "space_group": "Fm-3m", "cell": {"a": 8.322}, "sites": [["Ag", "4a", 0, 0, 0], ["Au", "4b", 0.5, 0.5, 0.5], ["Au", "24d", 0, 0.25, 0.25]]}}, "values": {"formation_energy_eV_per_atom": -0.03, "energy_above_hull_meV_per_atom": 1, "cohesive_energy_eV_per_atom": 3.38, "band_gap_eV": 0.0, "states_at_fermi_level_per_eV_per_atom": 0.26, "unenhanced_sommerfeld_coefficient_mJ_per_K2_per_mol_of_atoms": 0.6, "density_g_per_cm3": 17.65, "volume_Å3_per_atom": 17.49, "magnetic_order": "none", "formation_energy_with_spin_orbit_eV_per_atom": -0.028, "band_gap_with_spin_orbit_eV": 0.0, "states_at_fermi_level_with_spin_orbit_per_eV_per_atom": 0.26, "dimensions_of_bonding": 3, "is_polar": false, "nearest_neighbours_Å": {"Ag–Au": 2.91, "Au–Au": 2.91}, "neighbours": {"Ag": "12 Au at 2.91 Å [cuboctahedron]", "Au1": "12 Au at 2.91 Å [cuboctahedron]", "Au2": "10 Au at 2.91 Å and 2 Ag at 2.91 Å [cuboctahedron]"}, "lowest_mixture_of_other_formulas": [{"formula": "AgAu8", "space_group": "I4/mmm", "share_of_atoms": 0.9, "formation_energy_eV_per_atom": -0.028, "structure_is_from": "Alexandria"}, {"formula": "AgAu3", "space_group": "Pm-3m", "share_of_atoms": 0.1, "formation_energy_eV_per_atom": -0.06, "structure_is_from": "the Materials Project"}], "energy_above_that_mixture_meV_per_atom": 1}, "notes_on_the_results": {"notes": ["The relaxed crystal is itself among the listed phases, one from OQMD.", "No lower state came from starting with parallel spins.", "Its electrons could fill whole bands, but these overlap the next by at least 1.49 eV."]}, "run_times": {"relaxation_and_ground_state": ["The learned potential PET-MAD, first guess at the structure, which DFT may not use (8 atoms): 9 s on 4 vCPUs (Intel Xeon).", "r²SCAN single point, 5 runs (8 atoms): from 4 s (6×6×6 k-mesh, spin-polarised, light settings) to 21 s (9×9×9 k-mesh) on 4 vCPUs, summing to 46 s.", "r²SCAN relaxation (8 atoms, 7×7×7 k-mesh, 5 steps): 15 s on 4 vCPUs (AMD EPYC 7R43).", "r²SCAN single point with band energies (8 atoms, 7×7×7 k-mesh, bands at 68 k-points): 9 s on 4 vCPUs (Intel Xeon 6975P-C).", "r²SCAN single point with density of states (8 atoms, 5×5×5 k-mesh, 10×10×10 k-mesh for the density of states): 5 s on 4 vCPUs (Intel Xeon 6975P-C).", "r²SCAN+SOC single point with density of states (8 atoms, 5×5×5 k-mesh, 10×10×10 k-mesh for the density of states): 25 s on 4 vCPUs (Intel Xeon Platinum 8488C).", "Together these used 7.3 vCPU-minutes."]}}